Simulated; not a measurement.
{"formula": "Ca2MnPd3Ge4", "space_group": "P-4m2", "property": "magnetic moments under pressure", "method": {"name": "r²SCAN, from cells of slightly less and more volume with the shape and atoms relaxed, at 0 K", "program": "dft", "known_error": "In our tests of r²SCAN on three strongly magnetic metals, the net moment's fall with pressure was within 12% of the measured one in two of them, but three times too small in YFe₂, and in 29 crystals whose d ln m/d ln V was 1 or more, another meta-GGA found no magnetic order in half, and typically differed by a factor of two in the rest."}, "notes": ["The remaining notes are on the crystal's structure and ground state.", "r²SCAN can give a metal moments that are too large, or that the real one lacks, and can choose the wrong order."], "caution": "The crystal's structure or ground state is in some doubt; see the notes after the results.", "values": {"log_moment_slope_with_log_volume": 0.56, "hydrostatic_bulk_modulus_GPa": 89.6}, "structure": {"cell": {"a": 4.214, "c": 10.614}, "sites": [["Ca", "2g", 0, 0.5, 0.2509], ["Mn", "1a", 0, 0, 0], ["Pd", "1b", 0.5, 0.5, 0], ["Pd", "2g", 0, 0.5, 0.6309], ["Ge", "1c", 0.5, 0.5, 0.5], ["Ge", "1d", 0, 0, 0.5], ["Ge", "2g", 0, 0.5, 0.8661]], "relaxed_in": "r²SCAN", "starting_structure": "a calculated one from the Alexandria database"}, "ground_state": {"method": "r²SCAN", "program": "dft", "energy_above_hull_meV_per_atom": 53, "magnetic_order": "ferromagnetic", "kind_of_order_is_decided_in_this_method": false}, "notes_on_the_results": {"notes": ["With 2% less and more volume (steps of 0.02 in ln V), and the shape and atoms relaxed, in the same magnetic order, the pressure changes by +1.87 and −1.72 GPa, which is a bulk modulus of 89.6 GPa. Each 1% of volume changes a by 0.46% and c by 0.08%.", "The integral of the spin density's size, which is 0.46 μB per atom, changes by −1.14% when squeezed and by +1.09% when stretched, so d ln m/d ln V is 0.56. The net moment changes by −0.042 and +0.036 μB per formula unit.", "The remaining notes are on the crystal's structure and ground state.", "The magnetic order is undecided, since the lowest states are too close to rank with confidence."]}, "run_times": {"this_property": ["r²SCAN relaxation in a fixed cell, 5 runs (10 atoms, 486 k-points, spin-polarised): from 19 s (2 steps) to 1.8 min (4 steps) on 16 vCPUs, summing to 4.5 min."]}}